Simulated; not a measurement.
{"title": "On GaF₃(01-12) at its sixfold site, one Ga atom takes 2 HCOO in exchange for the surface's halide", "sort": "ligand exchange", "process": "A model of a step in thermal atomic layer etching. Materials and reagents are varied systematically, so this pair needn't be a known or workable etch.", "surface": "GaF₃(01-12) at its sixfold site. The reacting atom is one of the top Ga atoms, chosen for its bonds to F. It starts with 6 F as neighbours, of which 1 F is terminal.", "notation": "Each energy is that of its equation's right side less the left, so it's negative where energy is released. What isn't in square brackets is a gas.", "series": [{"series": "On fluorides and fluorinated surfaces, a metal atom takes 2 HCOO in exchange for the surface's halide", "what_changes": "the surface", "here": "GaF₃(01-12) at its sixfold site"}, {"series": "On surfaces of GaF₃, a metal atom takes 2 HCOO in exchange for the surface's halide", "what_changes": "the face or the site", "here": "GaF₃(01-12) at its sixfold site"}, {"series": "On GaF₃(01-12) at its sixfold site, one Ga atom takes 2 of an anionic ligand in exchange for the surface's halide", "what_changes": "the ligand", "here": "HCOO"}, {"series": "On GaF₃(01-12) at its sixfold site, one Ga atom takes one HCOO after another", "what_changes": "their number", "here": 2}], "method": {"slab": "The slab was cut from the crystal, at r²SCAN+rVV10's lattice, as a stoichiometric and nonpolar one whose ending the learned potential PET-MAD chose. Both its sides were relaxed in r²SCAN+rVV10 before its lowest atoms were held. For this record DFT relaxed all but the 56 held atoms of the slab's 192 (Ga₄₈F₁₄₄), in a periodic cell of 14.21 by 14.21 Å at 86° (2.01 nm²) that is 30 Å high.", "dft": "Plane-wave PAW DFT in our DFT code, with a cutoff of 570 eV (around which the plane waves fade out), the Γ point alone, Gaussian smearing of 0.02 eV and a dipole correction. Each gas is one molecule in a box, at the same cutoff. Structures were converged on r²SCAN+rVV10's own forces, to 0.03 eV/Å unless a doubt says otherwise, by our optimiser, in which a learned potential only chooses the next point. Each energy is then a single point with a search for lower electronic states, magnetic ones included. The values in HSE06-D3(BJ), rev-vdW-DF2, RPBE and ωB97M-V are such single points on r²SCAN+rVV10's structures, and not those methods' own minima or saddles. RPBE has no dispersion term, so can put a state that dispersion binds, as it does a large adsorbed molecule, far too high.", "search": "Each changed surface was searched with the potential PET-MAD-S 1.6, learned from r²SCAN without spin, with D3(BJ) added, in 144 to 816 relaxations from random starts, short hot dynamics, ligands placed anew and hops of anions. Only forms in which every ligand is whole and bonded to the reacting atom, and no other metal atom has moved by over 1.6 Å, were counted. Those counts include a deeper search, from new starts and with more moves of anions, for the surface with 2 HCOO on its Ga atom and 2 F fewer and the surface without its Ga atom and 3 F. The vacancy was also searched without the limit on moves. Molecules' shapes and spins were searched with the learned potential OrbMol-v2. DFT relaxed the lowest one or few of each, and its own lowest is given. A lower form may exist.", "crystal": "The bulk crystal is GaF₃ in the space group R-3c, relaxed in r²SCAN+rVV10, with a 5×5×5 mesh of k-points."}, "known_errors": ["This sort missed our check against the temperatures at which chlorosilanes and TiCl₄ begin to etch fluoride powders, which tests only an order. Over 17 cases, the energy of an atom's whole removal from one flat face in r²SCAN+rVV10 put 28 of 38 like pairs (74%) in the measured order, where the mark was 75% and chance gives 50%. Those cases rest on seven slabs, and no other ligand or sort of surface was tested.", "A search with twice the effort and another seed led DFT to a form of one of the changed surfaces over 0.1 eV lower in 11 of 46 repeated cases (by up to 1.33 eV). Those repeats were made without any deeper search. On halides, slabs with 1.5 to 2.1 times the atoms changed 12 cases' energies by 0.076 eV on average (2.1% of their mean size), and by at most 0.22. VASP, on the same structures and where it found the same total moments, changed 26 cases' energies by 0.035 eV on average (1.3% of their mean size), and by at most 0.18. A finer k-mesh changed 24 cases' energies by 0.007 eV on average (0.2% of their mean size), and by at most 0.08.", "With two or more ligands on the atom, one search alone can miss a far lower form. ", "Molecules and crystals passed our check of the changes between like cases, against measured or tabulated enthalpies, which include the vibrations that these energies lack. r²SCAN+rVV10's mean errors, with their shares of the enthalpies' mean size, were 0.17 eV (5%) for 19 sublimations of halides, 0.10 eV (9%) for 13 gaseous dimers and adducts, 0.31 eV (33%) for 9 gas reactions that each exchange two to four F for Cl (half of it from InF₃ alone) and 0.33 eV (35%) for 4 reactions that form gaseous acetylacetonates. In the first two groups its values mostly lie above the enthalpies. On r²SCAN+rVV10's structures the four shares were 4, 8, 50 and 52% in HSE06-D3(BJ); 11, 10, 39 and 46% in rev-vdW-DF2; 43, 42, 41 and 53% in RPBE; 4, 5, 35 and 24% in ωB97M-V.", "Energies are electronic ones, extrapolated to no smearing, with no zero-point, thermal or entropy terms and no spin–orbit coupling. They hold for this slab and coverage, and the slab's size wasn't varied for this case.", "These are differences between minima. No barrier was calculated, nor any decomposition of the ligands, and each gas is the one written molecule, though some would condense or form larger ones."], "values": [{"quantity": "energy to take up the last ligand from its acid", "definition": "[the surface with 1 HCOO on its Ga atom and 1 F fewer] + HCOOH → [the surface with 2 HCOO on its Ga atom and 2 F fewer] + HF", "eV": {"r²SCAN+rVV10": -0.45, "HSE06-D3(BJ)": -0.33, "rev-vdW-DF2": -0.32, "RPBE": 0.26, "ωB97M-V": -0.45}, "agreement": "The 4 methods with dispersion agree on the sign, and span 0.13 eV, or 29% of r²SCAN+rVV10's value. RPBE, without dispersion, has the opposite sign to r²SCAN+rVV10."}, {"quantity": "energy for the atom to leave with its ligands", "definition": "[the surface with 2 HCOO on its Ga atom and 2 F fewer] → [the surface without its Ga atom and 3 F] + GaF(HCOO)₂", "eV": {"r²SCAN+rVV10": 5.65, "HSE06-D3(BJ)": 4.96, "rev-vdW-DF2": 4.43, "RPBE": 2.03, "ωB97M-V": 5.43}, "agreement": "The 4 methods with dispersion agree on the sign, and span 1.22 eV, or 22% of r²SCAN+rVV10's value. RPBE, without dispersion, has the same sign as r²SCAN+rVV10."}, {"quantity": "energy for the atom to leave as its plain halide", "definition": "[the starting surface] → [the surface without its Ga atom and 3 F] + GaF₃", "eV": {"r²SCAN+rVV10": 4.67, "HSE06-D3(BJ)": 4.11, "rev-vdW-DF2": 3.62, "RPBE": 2.06, "ωB97M-V": 4.39}, "agreement": "The 4 methods with dispersion agree on the sign, and span 1.05 eV, or 22% of r²SCAN+rVV10's value. RPBE, without dispersion, has the same sign as r²SCAN+rVV10."}, {"quantity": "energy of the whole removal from this site", "definition": "[the starting surface] + 2 HCOOH → [the surface without its Ga atom and 3 F] + GaF(HCOO)₂ + 2 HF", "eV": {"r²SCAN+rVV10": 4.05, "HSE06-D3(BJ)": 3.57, "rev-vdW-DF2": 3.16, "RPBE": 1.84, "ωB97M-V": 3.83}, "agreement": "The 4 methods with dispersion agree on the sign, and span 0.89 eV, or 22% of r²SCAN+rVV10's value. RPBE, without dispersion, has the same sign as r²SCAN+rVV10."}, {"quantity": "energy of the vacancy's healing", "definition": "[the surface without its Ga atom and 3 F] → [the surface without its Ga atom and 3 F, with its other metal atoms free to change sites]", "eV": {"r²SCAN+rVV10": -0.97, "HSE06-D3(BJ)": -0.92, "rev-vdW-DF2": -0.96, "RPBE": -1.15, "ωB97M-V": -0.94}, "agreement": "The 4 methods with dispersion agree on the sign, and span 0.05 eV, or 5% of r²SCAN+rVV10's value. RPBE, without dispersion, has the same sign as r²SCAN+rVV10."}, {"quantity": "energy of the whole removal from the bulk crystal", "definition": "[one Ga atom's share of the bulk crystal] + 2 HCOOH → GaF(HCOO)₂ + 2 HF", "eV": {"r²SCAN+rVV10": 2.31, "HSE06-D3(BJ)": 2.0, "rev-vdW-DF2": 1.75, "RPBE": 0.92, "ωB97M-V": 2.19}, "agreement": "The 4 methods with dispersion agree on the sign, and span 0.56 eV, or 24% of r²SCAN+rVV10's value. RPBE, without dispersion, has the same sign as r²SCAN+rVV10."}], "notes": ["In the search for the surface with 1 HCOO on its Ga atom and 1 F fewer, the learned potential met a form 0.54 eV below its own lowest, in which a ligand broke up or bonded to another atom than a metal's, and which DFT didn't calculate. That form was passed over, so the state may be metastable.", "In the search for the surface with 2 HCOO on its Ga atom and 2 F fewer, the learned potential met a form 0.65 eV below its own lowest, in which a ligand was no longer bonded to the reacting atom, and which DFT didn't calculate. That form was passed over, so the state may be metastable.", "The energies of leaving and removal are to the vacancy at the atom's own site. Adding the energy of healing gives them once its neighbours have moved."], "states": {"about": "All of these are r²SCAN+rVV10's, unless a key names another method. An atom's number is its place in the cell, and a bonded neighbour is any atom within about 1.3 times the sum of the covalent radii. A slab's gap and edges are those of the whole thin slab at its k-points, surface states and underside included, so they aren't the material's own. Where a molecule has no bound empty level, its LUMO is a state of its box. The dipole is the whole cell's, and is positive where its positive end is on top. Numbers differ from state to state. Positions are those of the reacting atom, its ligands and their bonded neighbours, or of the atoms around a vacancy, with the vacuum along +z.", "each": [{"state": "the starting surface", "formula": "Ga₄₈F₁₄₄", "bonded_neighbours_Å": {"Ga46": "F182 1.74, F141 1.92, F149 1.94, F171 1.94, F168 1.96, F128 1.96"}, "bonds_that_tie_it_to_the_surface_Å": {"Ga46": [1.92, 1.94, 1.94, 1.96, 1.96]}, "bader_charges_e": {"Ga46": 2.22}, "gap_eV": {"r²SCAN+rVV10": 4.49, "HSE06-D3(BJ)": 6.03}, "band_edges_from_the_vacuum_eV": {"r²SCAN+rVV10": {"highest_filled": -10.25, "lowest_empty": -5.76}, "HSE06-D3(BJ)": {"highest_filled": -11.43, "lowest_empty": -5.4}}, "dipole_e_Å": 0.0, "positions_Å": "Ga46 4.77 7.76 15.10; F128 5.06 7.21 13.24; F141 6.63 7.32 15.37; F149 4.32 5.91 15.44; F168 5.35 9.52 14.47; F171 2.97 8.10 14.45; F182 4.41 8.32 16.70"}, {"state": "the surface with 1 HCOO on its Ga atom and 1 F fewer", "formula": "Ga₄₈CHO₂F₁₄₃", "bonded_neighbours_Å": {"Ga46": "F168 1.88, F171 1.91, F141 1.92, F149 1.92, F128 1.93, O192 1.89"}, "bonds_that_tie_it_to_the_surface_Å": {"Ga46": [1.88, 1.91, 1.92, 1.92, 1.93]}, "ligands'_bonds_to_metal_atoms_Å": ["HCOO: O192–Ga46 1.89, O194–Ga42 1.92"], "rise_from_its_starting_place_Å": -0.1, "bader_charges_e": {"Ga46": 2.22, "O192": -1.25, "O194": -1.24, "sum over the ligands": -0.62}, "gap_eV": {"r²SCAN+rVV10": 4.43, "HSE06-D3(BJ)": 5.81}, "dipole_e_Å": 0.59}, {"state": "the surface with 2 HCOO on its Ga atom and 2 F fewer", "formula": "Ga₄₈C₂H₂O₄F₁₄₂", "other_starts_relaxed_by_dft_lie_higher_by_eV": [0.22, 0.29], "bonded_neighbours_Å": {"Ga46": "F167 1.86, F170 1.91, F128 1.93, F141 1.94, O191 1.91, O197 1.95"}, "bonds_that_tie_it_to_the_surface_Å": {"Ga46": [1.86, 1.91, 1.93, 1.94]}, "ligands'_bonds_to_metal_atoms_Å": ["HCOO: O191–Ga46 1.91, O193–Ga42 1.93", "HCOO: O195–Ga34 1.98, O197–Ga34 2.17, O197–Ga46 1.95"], "rise_from_its_starting_place_Å": -0.06, "bader_charges_e": {"Ga46": 2.19, "O191": -1.26, "O193": -1.23, "O195": -1.17, "O197": -1.25, "sum over the ligands": -1.22}, "gap_eV": {"r²SCAN+rVV10": 4.51, "HSE06-D3(BJ)": 5.99}, "band_edges_from_the_vacuum_eV": {"r²SCAN+rVV10": {"highest_filled": -9.4, "lowest_empty": -4.89}, "HSE06-D3(BJ)": {"highest_filled": -10.5, "lowest_empty": -4.51}}, "dipole_e_Å": 0.95, "positions_Å": "Ga34 4.55 4.07 14.79; Ga42 5.05 11.26 14.86; Ga46 4.84 7.85 15.04; F128 5.01 7.15 13.25; F141 6.69 7.37 15.37; F167 5.37 9.46 14.26; F170 2.98 8.11 14.67; O191 4.75 8.57 16.80; C192 5.17 9.67 17.28; O193 5.47 10.71 16.66; H194 5.28 9.70 18.37; O195 4.98 4.25 16.72; C196 4.86 5.48 16.74; O197 4.44 6.05 15.65; H198 5.08 6.07 17.63"}, {"state": "HCOOH", "formula": "CH₂O₂", "bonded_neighbours_Å": {"H1": "O2 0.97"}, "bader_charges_e": {"H1": 0.59, "O4": -1.21}}, {"state": "HF", "formula": "HF", "bonded_neighbours_Å": {"H1": "F2 0.92"}, "bader_charges_e": {"H1": 0.72, "F2": -0.72}}, {"state": "the surface without its Ga atom and 3 F", "formula": "Ga₄₇F₁₄₁", "other_starts_relaxed_by_dft_lie_higher_by_eV": [0.04, 0.28, 0.29, 0.38], "bonded_neighbours_Å": {"F178": "Ga34 1.86, Ga44 2.02", "F165": "Ga42 1.74", "F140": "Ga31 1.74", "F127": "Ga25 1.88, Ga34 1.93", "Ga34": "F147 1.80, F148 1.85, F178 1.86, F127 1.93, F170 1.94", "Ga44": "F168 1.84, F95 1.85, F171 1.87, F169 1.95, F178 2.02, F179 2.05", "Ga35": "F177 1.73, F162 1.84, F142 1.87, F149 1.89, F143 1.94"}, "gap_eV": {"r²SCAN+rVV10": 4.25, "HSE06-D3(BJ)": 5.78}, "dipole_e_Å": 0.52, "positions_Å": "Ga34 4.30 5.63 14.39; Ga35 4.36 0.48 15.04; Ga44 1.24 7.34 14.86; F127 5.02 6.93 13.16; F140 6.70 7.30 15.70; F165 5.46 9.54 14.65; F178 3.23 7.01 15.01"}, {"state": "GaF(HCOO)₂", "formula": "GaC₂H₂O₄F", "bonded_neighbours_Å": {"Ga1": "F2 1.73, O7 1.97, O5 1.97, O3 2.03, O9 2.04, C8 2.32, C4 2.32"}, "bader_charges_e": {"Ga1": 2.0, "F2": -0.72, "O3": -1.22, "O5": -1.21, "O7": -1.21, "O9": -1.22}, "homo_lumo_gap_eV": {"r²SCAN+rVV10": 6.16, "HSE06-D3(BJ)": 7.54}, "positions_Å": "Ga1 8.39 8.86 8.00; F2 9.02 9.28 6.44; O3 8.33 6.83 8.08; C4 7.08 6.95 8.10; O5 6.57 8.11 8.08; H6 6.43 6.07 8.12; O7 9.56 9.17 9.56; C8 8.96 10.28 9.75; O9 8.03 10.61 8.98; H10 9.27 10.92 10.58"}, {"state": "GaF₃", "formula": "GaF₃", "bonded_neighbours_Å": {"Ga1": "F4 1.72, F2 1.72, F3 1.72"}, "bader_charges_e": {"Ga1": 2.07, "F4": -0.69}}, {"state": "the surface without its Ga atom and 3 F, with its other metal atoms free to change sites", "formula": "Ga₄₇F₁₄₁", "other_starts_relaxed_by_dft_lie_higher_by_eV": [0.09, 0.1, 0.11, 0.23], "bonded_neighbours_Å": {"F168": "Ga31 1.72", "Ga31": "F168 1.72, F139 1.84, F138 1.90, F165 1.91, F127 2.01", "F165": "Ga42 1.85, Ga31 1.91", "F127": "Ga25 1.86, Ga31 2.01", "Ga34": "F140 1.72, F149 1.84, F147 1.87, F146 1.92, F171 1.93", "Ga36": "F177 1.76, F146 1.85, F89 1.87, F101 1.88, F104 1.91", "Ga44": "F95 1.85, F170 1.86, F169 1.89, F172 1.95, F97 1.98, F96 1.99", "Ga15": "F174 1.71, F179 1.89, F137 1.90, F99 1.91, F95 1.92"}, "gap_eV": {"r²SCAN+rVV10": 4.44, "HSE06-D3(BJ)": 5.98}, "dipole_e_Å": 0.3}]}, "run_times": ["r²SCAN+rVV10 relaxation in our DFT code, with the learned potential PET-MAD choosing the steps, 15 runs (188 to 198 atoms): 59 to 524 s each on 16 vCPUs (AMD EPYC, Intel Xeon).", "r²SCAN+rVV10 single point in our DFT code, with a search for lower electronic states, 15 runs (188 to 198 atoms): 106 to 352 s each on 16 vCPUs (AMD EPYC, AMD EPYC 9755, Intel Xeon).", "search for low forms with the learned potential PET-MAD and D3(BJ), 8 runs (188 to 198 atoms): 1,948 to 7,523 s each on 16 vCPUs (AMD EPYC, Intel Xeon).", "rev-vdW-DF2 single point in our DFT code, with a search for lower electronic states, 5 runs (188 to 198 atoms): 71 to 289 s each on 16 vCPUs (AMD EPYC, Intel Xeon).", "RPBE single point in our DFT code, with a search for lower electronic states, 5 runs (188 to 198 atoms): 50 to 232 s each on 16 vCPUs (AMD EPYC, Intel Xeon).", "HSE06-D3(BJ) single point in our DFT code, with a search for lower electronic states (192 atoms): 21 s on one H200.", "ωB97M-V single point in our DFT code, with a search for lower electronic states (192 atoms): 58 s on one H200.", "HSE06-D3(BJ) single point in our DFT code, with a search for lower electronic states, 3 runs (188 to 195 atoms): 686 to 738 s each on 16 vCPUs (AMD EPYC, Intel Xeon).", "a run of our DFT code that needed more memory, 3 runs (188 to 195 atoms): 745 to 1,726 s each on 16 vCPUs (Intel Xeon).", "ωB97M-V single point in our DFT code, with a search for lower electronic states, 4 runs (188 to 198 atoms): 56 to 96 s each on one H100.", "HSE06-D3(BJ) single point in our DFT code, with a search for lower electronic states (198 atoms): 26 s on one H100.", "search for a molecule's low forms with the learned potential OrbMol-v2, 4 runs (2 to 10 atoms): 11 to 16 s each on 8 vCPUs (AMD EPYC).", "r²SCAN+rVV10 relaxation of a molecule in our DFT code, with the learned potential OrbMol-v2 choosing the steps, 4 runs (2 to 10 atoms): 12 to 23 s each on 16 vCPUs (AMD EPYC).", "r²SCAN+rVV10 single point of a molecule in our DFT code, with a search for lower electronic states, 4 runs (2 to 10 atoms): 29 to 41 s each on 8 vCPUs (AMD EPYC).", "rev-vdW-DF2 single point of a molecule in our DFT code, with a search for lower electronic states, 4 runs (2 to 10 atoms): 18 to 29 s each on 8 vCPUs (AMD EPYC).", "RPBE single point of a molecule in our DFT code, with a search for lower electronic states, 4 runs (2 to 10 atoms): 9 to 18 s each on 8 vCPUs (AMD EPYC).", "HSE06-D3(BJ) single point of a molecule in our DFT code, with a search for lower electronic states, 3 runs (2 to 5 atoms): 19 to 28 s each on 8 vCPUs (AMD EPYC).", "ωB97M-V single point of a molecule in our DFT code, with a search for lower electronic states, 3 runs (2 to 5 atoms): 61 to 72 s each on 8 vCPUs (AMD EPYC).", "HSE06-D3(BJ) single point of a molecule in our DFT code, with a search for lower electronic states (10 atoms): 9 s on one H200.", "ωB97M-V single point of a molecule in our DFT code, with a search for lower electronic states (10 atoms): 17 s on one H200.", "r²SCAN+rVV10 single point of the bulk crystal in our DFT code, with a search for lower electronic states (8 atoms): 5 s on 16 vCPUs (AMD EPYC).", "rev-vdW-DF2 single point of the bulk crystal in our DFT code, with a search for lower electronic states (8 atoms): 5 s on 16 vCPUs (AMD EPYC).", "RPBE single point of the bulk crystal in our DFT code, with a search for lower electronic states (8 atoms): 4 s on 16 vCPUs (AMD EPYC).", "HSE06-D3(BJ) single point of the bulk crystal in our DFT code, with a search for lower electronic states (8 atoms): 56 s on 16 vCPUs (AMD EPYC).", "ωB97M-V single point of the bulk crystal in our DFT code, with a search for lower electronic states (8 atoms): 18 s on one H200."]}